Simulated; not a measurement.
{"formula": "Cd5TeS4", "space_group": "I-4m2", "property": "point defect", "of": {"defect": "Cr on Cd's site", "site": ["Cd", "2a", 0, 0, 0]}, "method": {"name": "HSE06 supercell at one k-point, with the atoms held where r²SCAN+rVV10 left them after a search in PBEsol, and corrected for its size", "program": "VASP 6.6.1, with our DFT code for the band gap and the permittivities, and pydefect 0.10.1 for the correction", "known_error": "Twelve levels of V to Ni in five semiconductors, none an oxide or halide, lay 0.2 eV too near the valence band on average and up to 0.75."}, "notes": ["Charges from +4 to −2 were calculated, in a supercell of 50 atoms whose images lie 9.5 Å apart. There, at one mean-value k-point, away from Γ, VASP relaxed 38 defect structures with PBEsol, and then, with r²SCAN+rVV10, the best at each charge that the defect held. A relaxation stops, often at its first step in the second functional, once it is predicted to gain under 4 meV more in the first or 8 meV in the second, and that gain is counted. One that runs out of steps may have up to 50 meV left. The size correction (after Kumagai and Oba) uses a static permittivity of 9.4 to 9.6 by axis. Of three sites it is on the one that is lowest at a charge of +4, by 0.08 and 0.14 eV in PBEsol. Its other charges were started only there, and on another site its levels may differ.", "Where Cr has a partly filled d or f shell, its levels are less sure, since its structures and spins come from semilocal functionals, and a hybrid too can misplace such a shell.", "Only the nearest neighbours are listed, so longer bonds may be left out.", "The remaining notes are on the crystal's structure and ground state.", "Without spin–orbit coupling, a narrow gap in r²SCAN+rVV10 of a compound of Sb, Te, Hg or Tl can be too wide as well as too narrow.", "With spin–orbit coupling a gap in r²SCAN+rVV10 is usually too narrow, so it needn't be nearer the real one than the gap without."], "caution": "Some of these results are doubtful; see the notes after them.", "structure": {"cell": {"a": 4.256, "c": 29.538}, "sites": [["Cd", "2a", 0, 0, 0], ["Cd", "4e", 0, 0, 0.1896], ["Cd", "4e", 0, 0, 0.4056], ["Te", "2c", 0, 0.5, 0.25], ["S", "4f", 0, 0.5, 0.0472], ["S", "4f", 0, 0.5, 0.6418]], "relaxed_in": "r²SCAN+rVV10", "starting_structure": "a calculated one from the Materials Project"}, "values": {"host_band_gap_eV": 1.38, "stable_charges": [1, 0], "transition_levels": [{"charges": "+1/0", "above_valence_band_eV": 0.09, "below_conduction_band_eV": 1.29}]}, "ground_state": {"method": "r²SCAN+rVV10", "program": "our DFT code", "energy_above_hull_meV_per_atom": 23, "magnetic_order": "none"}, "notes_on_the_results": {"notes": ["VASP then ran HSE06 on five of the defect's structures and on the perfect cell, with the atoms held. Those are the states that were stable in r²SCAN or might become so, with any other spin that lay lowest in PBEsol but that neither of the two could hold, and the hybrid hasn't tested any other charge. The valence-band top is the perfect cell's highest level, moved by r²SCAN's step from its k-point to the true top, and the gap of 1.4 eV is HSE06's by our DFT code. These values leave out spin–orbit coupling, which narrows the ground state's gap by 0.15 eV.", "As the Fermi level rises through the gap, the defect's charge goes from +1 to 0. (+1/0) lies 0.09 eV above the valence-band top and 1.29 eV below the conduction-band bottom. No negative state was found to be stable in the gap.", "Counting from the valence-band top, the study from r²SCAN+rVV10's energies, in the same gap, has (+1/0) at 0.40 eV.", "At a charge of +1, with three unpaired electrons and 92% of the atoms' spin on one Cr, it has 4 S at 2.32 Å, where Cd had 4 S at 2.54 Å. At a charge of 0, with four unpaired electrons and 95% of the atoms' spin on one Cr, it has 4 S at 2.39 Å, where Cd had 4 S at 2.54 Å.", "In HSE06 some of the charge is in a band at a charge of +4, so that state is left out.", "The level (+1/0) lies so near the valence-band top that the charge +1 may not be stable.", "The remaining notes are on the crystal's structure and ground state.", "Learned potentials relaxed some other structures of this formula and put them higher, and DFT didn't calculate them, so one may still be lower."]}, "run_times": {"this_property": ["Our DFT code, r²SCAN single point, 2 runs (10 atoms): 16 s (49 k-points) and 19 s (144 k-points) on 4 vCPUs.", "Our DFT code, r²SCAN single point with band energies, 2 runs (10 atoms, 100 k-points): 25 s (bands at 16 k-points) and 37 s (bands at 75 k-points) on 4 vCPUs (AMD EPYC).", "Our DFT code, HSE06 single point with band energies (10 atoms, 81 k-points, bands at 1 k-point): 1.8 min on 16 vCPUs (Intel Xeon).", "Our DFT code, r²SCAN single point with band energies (10 atoms, 81 k-points, bands at 4 k-points): 7 s on 4 vCPUs (AMD EPYC 9R45).", "Our DFT code, r²SCAN DFPT Γ-point phonons, permittivity and Born charges with their ground state (10 atoms, 100 k-points, 675-point k-mesh for the density and further k-points of its own for the field's response): 9 s on one H100 GPU.", "pydefect, finite-size charge corrections, 43 runs: 2 to 4 s each on 4 vCPUs, summing to 1.7 min.", "Its runs, timed or not, include those on the perfect crystal, and the semilocal search for the defect's structures."]}}